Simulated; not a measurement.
{"formula": "Ba2Pd2Ga3", "space_group": "C2/m", "property": "electric field gradients and quadrupole couplings", "method": {"name": "r²SCAN", "program": "our DFT code", "known_error": "In our tests on 74 crystals, 83 quadrupole couplings of various elements lay typically 10% from the measured ones, and within 25% four times in five, though small ones can be far off."}, "notes": ["The gradients are for atoms at rest. Vzz is the tensor's principal value of largest size. A coupling is the size of eQVzz/h, for the isotope's tabulated quadrupole moment Q (Stone, IAEA, INDC(NDS)-0833, 2021). A site's number counts its element's sites in the structure's order.", "The gradient at Pd is what is left of large parts that cancel. In our repeats of gradients over 0.3 × 10²¹ V/m² that passed our other checks, our DFT code's and VASP's sizes differed by over a quarter at 3 of 36 sites of Pd and 12 of 55 of Pt."], "caution": "Some of these results are doubtful; see the notes after them.", "structure": {"cell": {"a": 11.948, "b": 4.177, "c": 7.938, "beta": 122.38}, "sites": [["Ba", "4i", 0.3676, 0, 0.2454], ["Pd", "4i", 0.3763, 0, 0.7973], ["Ga", "2a", 0, 0, 0], ["Ga", "4i", 0.1602, 0, 0.4351]], "relaxed_in": "r²SCAN", "starting_structure": "a calculated one from the Alexandria database"}, "values": {"sites": {"Ba": {"Vzz_1e21_V_per_m2": -20.2, "asymmetry": 0.51, "isotope": "137Ba", "quadrupole_coupling_size_MHz": 115, "highest_NQR_line_MHz": 60.0}, "Pd": {"Vzz_1e21_V_per_m2": 8.99, "asymmetry": 0.59, "isotope": "105Pd", "quadrupole_coupling_size_MHz": 144, "highest_NQR_line_MHz": 40.6}, "Ga1": {"Vzz_1e21_V_per_m2": 10.2, "asymmetry": 0.95, "Vzz_axis": "at 78° to its shortest bond (to Pd)", "isotope": "69Ga", "quadrupole_coupling_size_MHz": 42.3, "highest_NQR_line_MHz": 24.1}, "Ga2": {"Vzz_1e21_V_per_m2": 3.54, "asymmetry": 0.53, "Vzz_axis": "at 71° to its shortest bond (to Pd)", "isotope": "69Ga", "quadrupole_coupling_size_MHz": 14.7, "highest_NQR_line_MHz": 7.66}}}, "ground_state": {"method": "r²SCAN", "program": "our DFT code", "energy_above_hull_meV_per_atom": 51, "magnetic_order": "none"}, "notes_on_the_results": {"notes": ["By Löwdin's projections, Ga1's p orbital along the axis of Vzz holds 0.62 electrons, and the two across it 0.81 each on average; Ga2's p orbital along the axis of Vzz holds 0.69 electrons, and the two across it 0.73 each on average. These counts move charge from anions to cations, so they compare only between sites with like neighbours, and to about 0.03 electron. In our tests an imbalance of under 0.2 electron followed the gradient poorly.", "At Ba and Pd, a coarser mesh of k-points may change the gradient by up to a quarter, or by 0.04 × 10²¹ V/m² where it is small.", "Where the asymmetry is near 1, Vzz's sign and axis say little."]}, "run_times": {"this_property": ["Our DFT code, r²SCAN single point with electric field gradients, 2 runs (7 atoms): 18 s (1,080 k-points) and 30 s (2,700 k-points) on 16 vCPUs (AMD EPYC).", "Our DFT code, r²SCAN single point (7 atoms, 576 k-points): 16 s on 16 vCPUs (AMD EPYC).", "Together these used 17 vCPU-minutes."]}}